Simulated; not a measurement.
{"formula": "ScZrAs2", "space_group": "P4/mmm", "property": "Bader charges", "method": {"name": "r²SCAN, with Bader's analysis of the density", "program": "our DFT code", "known_error": "In our tests on over 100 crystals, our DFT code's and VASP's mean charges of an element differed by 0.01 e in the median, and by about 0.3 e at most, in perchlorates, where our DFT code's match a calculation with all the electrons."}, "notes": ["A Bader charge is not an oxidation state: in a salt it's usually smaller, and in an alloy it also counts how the atoms share the space.", "Our own script averages the atoms' charges, and gives any maximum of the density on a bond between two like atoms of a non-metal or metalloid to those atoms.", "Electrons between the atoms, as in an electride, count as an atom's unless the density has a maximum there."], "structure": {"cell": {"a": 3.864, "c": 5.45}, "sites": [["Sc", "1a", 0, 0, 0], ["Zr", "1d", 0.5, 0.5, 0.5], ["As", "1b", 0, 0, 0.5], ["As", "1c", 0.5, 0.5, 0]], "relaxed_in": "r²SCAN", "starting_structure": "a calculated one from the Alexandria database"}, "values": {"mean_charges_e": {"Sc": 1.64, "Zr": 1.73, "As": -1.69}, "mean_basin_volumes_Å3": {"Sc": 11.0, "Zr": 14.4, "As": 28.0}}, "ground_state": {"method": "r²SCAN", "program": "our DFT code", "energy_above_hull_meV_per_atom": 16, "magnetic_order": "none"}, "run_times": {"this_property": ["Our DFT code, r²SCAN single point with Bader charges (4 atoms, 2,592 k-points): 31 s on 4 vCPUs (Intel Xeon)."]}}